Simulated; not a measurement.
{"formula": "TbMnO3", "space_group": "Pnma", "property": "a first look at the phonon spectrum and its stability", "method": {"name": "harmonic phonons in a learned potential, starting from the crystal as relaxed in r²SCAN+U (U = 1.7 eV on Mn)", "program": "the learned potential PET-OMat", "settings": {"potential": "PET-OMat"}, "run_in": "PET-OMat", "by_quantity": ["standard entropy: PET-OMat, harmonic, on a structure that the potential relaxed and DFT didn't, at 298 K", "heat capacity: PET-OMat, harmonic, at constant volume, on a structure that the potential relaxed and DFT didn't, at 298 K", "highest phonon at Γ without LO–TO splitting: PET-OMat, harmonic, on a structure that the potential relaxed and DFT didn't"], "in_general": "The potential, and not DFT, relaxes the crystal. Force constants come from moving each atom in a supercell. A potential has no electric fields or spins, so the LO–TO splitting is missing. In PET-MAD, 14 of 217 non-magnetic crystals known at room temperature have imaginary modes, and nine in ten of the stable ones' entropies lie within 8% of measured ones (CRC Handbook; Robie and Hemingway, 1995). The potential gives the forces, and no DFT is run. Our own scripts relax the crystal, and find the force constants and frequencies at the calculated wavevectors. phonopy interpolates, and the scripts sum over its modes.", "caveats": ["Our PAW files hold the 4f electrons of Tb in the core, as those of a trivalent ion, so its 4f moments and levels are left out unless a method treats that shell by name."]}, "notes": ["Dispersion: every mode's frequency in cm⁻¹ along three lines from Γ, in the reciprocal axes of the conventional cell, up to the wave that doubles the primitive cell. A point with * is interpolated."], "structure": {"cell": {"a": 5.845, "b": 7.403, "c": 5.287}, "sites": [["Tb", "4c", 0.0832, 0.25, 0.4818], ["Mn", "4a", 0, 0, 0], ["O", "4c", 0.4632, 0.25, 0.6119], ["O", "8d", 0.1741, 0.5534, 0.7029]], "relaxed_in": "r²SCAN+U (U = 1.7 eV on Mn)", "starting_structure": "a measured one from the Crystallography Open Database"}, "values": {"has_no_imaginary_phonon_by_a_learned_potential": true, "lowest_optical_phonon_at_Γ_(negative_if_imaginary)_by_a_learned_potential_in_cm⁻¹": 82, "highest_phonon_at_Γ_without_the_LO_shift_by_a_learned_potential_in_cm⁻¹": 570, "lowest_phonon_among_the_waves_that_double_the_cell_(negative_if_imaginary)_by_a_learned_potential_in_cm⁻¹": 67, "most_imaginary_phonon_(negative_or_0_if_there_is_none)_by_a_learned_potential_in_cm⁻¹": 0, "top_of_the_phonon_spectrum_by_a_learned_potential_in_cm⁻¹": 618, "mean_phonon_frequency_by_a_learned_potential_in_cm⁻¹": 319, "ratio_of_the_lowest_phonon_gap's_upper_edge_to_its_lower_(1_if_there_is_no_gap)_by_a_learned_potential": 1, "zero-point_energy_by_a_learned_potential_in_meV_per_atom": 59.3, "vibrational_entropy_at_298_K_by_a_learned_potential_in_J/(K·mol_of_atoms)": 21.0, "harmonic_heat_capacity_at_298_K_by_a_learned_potential_in_J/(K·mol_of_atoms)": 20.0}, "notes_on_the_results": {"notes": ["Harmonic phonons in the learned potential PET-OMat, which learned PBE, from moving each atom in a supercell at least 10 Å across. The potential itself relaxed the crystal, to 11.80 Å³ per atom, and every value here is for that structure, which DFT didn't relax. The potential has no electric fields, so a polar insulator's LO–TO splitting is missing, and the top of its spectrum may be too low. PET-OMat learned the oxides and fluorides of Mn with a Hubbard U. PET-OMat takes no spins as input, and learned mostly from parallel ones.", "Stability: no mode is imaginary at the wavevectors that were calculated, and the interpolation finds none between them, though it can miss a weak instability to a uniform strain.", "At Γ the optical modes are at 82, 95, 106, 107, 117, 123, 131, 144, 153, 156, 159, 170, 173, 193, 194, 220, 242, 251, 256, 267, 270, 274, 293, 298, 301, 304, 308, 314, 315, 318, 320, 326, 342, 352, 361, 367, 383, 384, 432, 442, 446, 452, 457, 475, 482, 496, 504, 506, 523, 524, 551, 551, 553 (×2), 560, 561 and 570 cm⁻¹. The whole spectrum's top is 618 cm⁻¹.", "On the zone's boundary, where a wave doubles the cell, the lowest mode at each point is 67 cm⁻¹ at q = (0, 1/2, 0), 72 cm⁻¹ at q = (1/2, 0, 0), 72 cm⁻¹ at q = (1/2, 0, 1/2), 72 cm⁻¹ at q = (1/2, 1/2, 0), 80 cm⁻¹ at q = (0, 0, 1/2), 80 cm⁻¹ at q = (1/2, 1/2, 1/2) and 85 cm⁻¹ at q = (0, 1/2, 1/2). The softest has 73% of its kinetic energy on Tb, 15% on Mn and 13% on O, and moves the atoms mostly along c. Tb moves furthest. Here q is in the reciprocal axes of the conventional cell.", "The spectrum has no gap wider than 6 cm⁻¹.", "The mean frequency is 319 cm⁻¹. By element it is 127 for Tb, 279 for Mn and 396 for O. At 298 K the root-mean-square displacement along one axis, averaged over all directions, is 0.070 Å for Tb, 0.065 Å for Mn and 0.079 Å for O.", "The zero-point energy is 59.3 meV per atom, and the vibrational free energy, with it, is 30 meV per atom at 298 K, −62 at 600 K and −241 at 1000 K. At 298 K the entropy is 21.0 and the heat capacity at constant volume 20.0 J/(K·mol of atoms), which is 80% of 3R. These leave out anharmonicity, thermal expansion and any part of the electrons or spins.", "Along (ζ, 0, 0), ζ = 0: 0 (×3), 82, 95, 106, 107, 117, 123, 131, 144, 153, 156, 159, 170, 173, 193, 194, 220, 242, 251, 256, 267, 270, 274, 293, 298, 301, 304, 308, 314, 315, 318, 320, 326, 342, 352, 361, 367, 383, 384, 432, 442, 446, 452, 457, 475, 482, 496, 504, 506, 523, 524, 551, 551, 553 (×2), 560, 561, 570; ζ = 1/4*: 42, 46, 65, 84, 88, 108, 110, 117, 119, 125, 131, 148, 153, 154, 182, 190, 193, 200, 213, 243, 244, 250, 262, 279, 281, 282, 293, 300, 305, 309, 313, 316, 326, 327, 334, 350, 364, 376, 386, 388, 388, 429, 435, 452, 452, 462, 468, 494, 495, 503, 507, 511, 514, 545, 548, 552, 558, 581, 581, 585; ζ = 1/2: 72 (×2), 80 (×2), 108 (×2), 109 (×2), 120 (×2), 130 (×2), 151 (×2), 194 (×2), 209 (×2), 220 (×2), 230 (×2), 269 (×2), 290 (×2), 296 (×2), 303 (×2), 319 (×2), 331 (×2), 344 (×2), 380 (×2), 396 (×2), 420 (×2), 445 (×2), 456 (×2), 478 (×2), 494 (×2), 519 (×2), 526 (×2), 550 (×2), 578 (×2), 595 (×2).", "Along (0, ζ, 0), ζ = 0: as above; ζ = 1/4*: 35, 38, 63, 84, 95, 98, 102, 115, 121, 126, 137, 148, 165, 169, 173, 184, 191, 197, 218, 237, 253, 255, 255, 272, 274, 279, 293, 303, 309, 313, 315, 316, 317, 325, 329, 343, 358, 359, 379, 394, 412, 435, 440, 442, 450, 457, 475, 480, 488, 489, 509, 522, 528, 539, 541, 548, 558, 567, 573, 587; ζ = 1/2: 67 (×2), 73 (×2), 96 (×2), 108 (×2), 119 (×2), 135 (×2), 167 (×2), 182 (×2), 210 (×2), 218 (×2), 251 (×2), 255 (×2), 281 (×2), 304 (×2), 307 (×2), 315 (×2), 320 (×2), 342 (×2), 354 (×2), 403 (×2), 428 (×2), 443 (×2), 462 (×2), 471 (×2), 479 (×2), 516 (×2), 534 (×2), 541 (×2), 575 (×2), 579 (×2).", "Along (0, 0, ζ), ζ = 0: as above; ζ = 1/4*: 44, 44, 86, 92, 95, 98, 102, 110, 116, 121, 127, 152, 155, 168, 182, 184, 203, 205, 231, 236, 236, 239, 255, 261, 263, 289, 289, 299, 302, 302, 304, 307, 331, 336, 349, 353, 355, 359, 374, 385, 402, 424, 428, 435, 446, 453, 472, 501, 503, 505, 513, 518, 522, 540, 547, 550, 565, 580, 590, 605; ζ = 1/2: 80 (×2), 84 (×2), 90 (×2), 105 (×2), 115 (×2), 141 (×2), 165 (×2), 200 (×2), 204 (×2), 222 (×2), 235 (×2), 238 (×2), 273 (×2), 295 (×2), 299 (×2), 304 (×2), 346 (×2), 352 (×2), 363 (×2), 401 (×2), 414 (×2), 416 (×2), 440 (×2), 489 (×2), 502 (×2), 519 (×2), 533 (×2), 549 (×2), 599 (×2), 612 (×2)."]}, "run_times": {"this_calculation": ["The learned potential PET-OMat, relaxation, and finite-displacement phonons in a supercell (160 atoms, 120 displacements): 28 s on 4 vCPUs (AMD EPYC).", "phonopy, phonon spectrum and thermal properties from given force constants (20 atoms): 2 s on 4 vCPUs (Intel Xeon).", "phonopy, phonon dispersion from given force constants (20 atoms): 2 s on 4 vCPUs (Intel Xeon).", "Together these used 2.1 vCPU-minutes."]}}